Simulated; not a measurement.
{"formula": "TiNi3", "space_group": "P6_3/mmc", "property": "the elastic constants, and the bulk, shear and Young's moduli", "method": {"name": "small strains, starting from the crystal as relaxed in revPBE", "program": "our DFT code", "run_in": "revPBE", "as_run": ["Our DFT code strained the relaxed crystal, in revPBE."], "in_general": "The cell is strained slightly along each independent direction, its atoms are relaxed, and the elastic constants are read from the stresses, in the ground state's own method and magnetic order. The moduli are Hill's means for a dense polycrystal at 0 K. They say how a perfect crystal gives at first, and nothing of when it yields or breaks. Our DFT code, VASP or ABINIT gives the forces and stresses, and our own scripts fit the constants to them. Outside our DFT code they also relax the atoms, and they correct VASP's stress for its cutoff."}, "notes": ["Our DFT code strained the relaxed crystal, in revPBE."], "values": {"bulk_modulus_in_GPa": 181, "shear_modulus_in_GPa": 94, "Young's_modulus_in_GPa": 241}, "structure": {"cell": {"a": 5.14, "c": 8.384}, "sites": [["Ti", "2a", 0, 0, 0], ["Ti", "2c", "1/3", "2/3", 0.25], ["Ni", "6g", 0.5, 0, 0], ["Ni", "6h", 0.8283, 0.6566, 0.25]], "relaxed_in": "revPBE", "starting_structure": "a measured one from the Crystallography Open Database"}, "notes_on_the_results": {"notes": ["Elastic constants in GPa (atoms relaxed under strains of about 2%, x along a and y in the plane of a and b): C₁₁ = 318, C₁₂ = 123, C₁₃ = 102, C₃₃ = 343, C₄₄ = 81.0.", "A polycrystal, by Hill's mean: bulk modulus 181 GPa, shear modulus 94.4 GPa, Young's modulus 241 GPa, Poisson's ratio 0.28."]}, "run_times": {"this_calculation": ["Our DFT code, revPBE relaxation in a fixed cell for the elastic constants, 4 runs (16 atoms, 1,352 k-points, 3 steps): 27 s to 3.5 min each on 16 vCPUs, summing to 7.0 min."]}}